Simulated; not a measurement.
{"formula": "TlYHgS3", "space_group": "Cmcm", "property": "relaxed structure and formation energy", "method": {"name": "r²SCAN+rVV10", "program": "our DFT code", "known_error": "On layered crystals in our tests, it missed measured formation enthalpies by 0.08 eV per atom and volumes by 1.9% on average. Its competing phases and elements may have used any of our builds. Put on one zero, their energies agreed within 0.13 meV per atom in nine of ten, but about one magnetic run in fifty ended in another state."}, "notes": ["The values with spin–orbit coupling rest on a further run, with no atom moved. All the others leave it out. In our tests on six compounds, our DFT code and VASP differed by 0.01 eV per atom on average in the coupling's effect on the formation energy.", "The hull is built from a list of measured and predicted phases of these elements, in the same method. Most of those were relaxed by a learned potential and then loosely by DFT, which in a few left the potential's cell as it was.", "In our tests the cohesive energies of 22 transition metals missed by 0.4 eV per atom on average, and a compound carries its elements' errors in proportion.", "Without spin–orbit coupling, which lowers free atoms of Tl, Pb, Bi and Po, the cohesive energy is too high.", "A label such as S1 counts that element's sites, in the structure's order.", "Our list of phases has no other structure of this formula, so none was compared.", "The gap in r²SCAN+rVV10 is typically 20 to 30% too narrow, by our tests."], "structure": {"cell": {"a": 4.068, "b": 14.41, "c": 10.647}, "sites": [["Tl", "4c", 0, 0.3033, 0.25], ["Y", "4a", 0, 0, 0], ["Hg", "4c", 0, 0.6072, 0.25], ["S", "4c", 0, 0.9542, 0.25], ["S", "8f", 0, 0.3714, 0.529]], "relaxed_in": "r²SCAN+rVV10", "before_relaxation": {"source": "a calculated one from the Open Quantum Materials Database", "space_group": "Cmcm", "cell": {"a": 4.114, "b": 15.127, "c": 10.729}, "sites": [["Tl", "4c", 0, 0.3087, 0.25], ["Y", "4a", 0, 0, 0], ["Hg", "4c", 0, 0.601, 0.25], ["S", "4c", 0, 0.9546, 0.25], ["S", "8f", 0, 0.3772, 0.5286]]}}, "values": {"formation_energy_eV_per_atom": -1.181, "energy_above_hull_meV_per_atom": 57, "cohesive_energy_eV_per_atom": 3.96, "band_gap_eV": 1.78, "gap_is_direct": false, "least_direct_gap_eV": 2.16, "density_g_per_cm3": 6.28, "volume_Å3_per_atom": 26.0, "magnetic_order": "none", "formation_energy_with_spin_orbit_eV_per_atom": -1.163, "band_gap_with_spin_orbit_eV": 1.7, "least_direct_gap_with_spin_orbit_eV": 2.07, "dimensions_of_bonding": 2, "is_polar": false, "nearest_neighbours_Å": {"Hg–S": 2.37, "Y–S": 2.74, "Tl–S": 2.98}, "neighbours": {"Tl": "4 S (2 at 2.98 and 2 at 3.13 Å) and 2 Hg at 3.48 Å [TlS₄, all to one side, with angles of 77, 86 and 143°]", "Y": "6 S (2 at 2.74 and 4 at 2.77 Å) [YS₆ octahedron, angles 85 to 95°]", "Hg": "4 S (2 at 2.37 and 2 at 3.00 Å, the nearest two 165° apart) and 2 Tl at 3.48 Å [HgS₄, with angles of 85, 95 and 165°]", "S1": "2 Y at 2.74 Å, 2 Tl at 2.98 Å and 2 Hg at 3.00 Å", "S2": "1 Hg at 2.37 Å, 2 Y at 2.77 Å and 1 Tl at 3.13 Å"}, "shortest_distances_of_other_pairs_Å": {"Y–Hg": 3.69}, "lowest_mixture_of_other_formulas": [{"formula": "TlYS2", "space_group": "R-3m", "share_of_atoms": 0.667, "formation_energy_eV_per_atom": -1.736, "structure_is_from": "the Materials Project"}, {"formula": "HgS", "space_group": "P3_221", "share_of_atoms": 0.333, "formation_energy_eV_per_atom": -0.242, "structure_is_from": "the Materials Project"}], "energy_above_that_mixture_meV_per_atom": 57}, "notes_on_the_results": {"notes": ["DFT reaches this structure both by itself and after a learned potential has taken the relaxation's first steps. No distortion of lower symmetry was looked for, except any that an order of spins or orbitals brings, so the crystal may be unstable against one.", "Through its 4 S, Tl shares edges with 4 Y and 1 Hg, and corners with 2 Tl (Tl–S–Tl 86°) and 4 Hg. Through its 6 S, Y shares edges with 4 Tl, 2 Y and 4 Hg, and corners with 2 Y (Y–S–Y 152°). Through its 4 S, Hg shares edges with 1 Tl and 4 Y, and corners with 4 Tl and 2 Hg (Hg–S–Hg 85°).", "The strongest bonds, judged by their lengths, form layers, and the shortest contact between those is Tl–Hg at 3.48 Å.", "The formation energy is relative to hcp Tl, hcp Y (ferromagnetic in r²SCAN+rVV10, unlike the real metal; the moments lower that metal by about 40 meV per Y atom), solid Hg and orthorhombic S₈.", "No moments survive from a start with parallel spins.", "The band gap is indirect, from Γ to a point near k = (0.42, 0.08, 0.39). The least direct gap lies at a point near k = (0, 0.42, 0.24). Here k is in the reciprocal axes of the conventional cell."]}, "run_times": {"relaxation_and_ground_state": ["The learned potential PET-MAD, first guess at the structure, which DFT may not use (12 atoms): 15 s on 4 vCPUs (AMD EPYC).", "Our DFT code, r²SCAN+rVV10 single point, 3 runs (12 atoms): from 11 s (24 k-points) to 34 s (48 k-points, spin-polarised) on 4 vCPUs (Intel Xeon), summing to 79 s.", "Our DFT code, r²SCAN+rVV10 relaxation, 2 runs (12 atoms): 9 s (144 k-points, 2 steps) and 18 s (48 k-points, 9 steps) on 16 vCPUs (Intel Xeon).", "Our DFT code, r²SCAN+rVV10 relaxation, 2 runs (12 atoms, 24 k-points): 30 s (4 steps) and 40 s (8 steps) on 4 vCPUs (Intel Xeon).", "Our DFT code, r²SCAN+rVV10 single point with band energies, 3 runs (12 atoms, 48 k-points): from 7 s (bands at 53 k-points) to 16 s (bands at 45 k-points) on 16 vCPUs (Intel Xeon), summing to 33 s.", "Our DFT code, r²SCAN+rVV10 single point with band energies (12 atoms, 48 k-points, bands at 11 k-points): 19 s on 4 vCPUs (Intel Xeon).", "Our DFT code, r²SCAN+rVV10+SOC single point with band energies (12 atoms, 24 k-points, bands at 12 k-points): 14 s on 16 vCPUs (Intel Xeon).", "Together these used 32 vCPU-minutes."]}}